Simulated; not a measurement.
{"formula": "C7H2Ag2O6", "space_group": "C2/c", "property": "band gap", "method": {"name": "HSE06, without phonons or spin–orbit coupling, but for the values that name the coupling", "program": "dft", "known_error": "In our tests on 80 compounds of Cu or Ag, HSE06 missed the measured gap by 0.35 eV on average, and was usually too narrow."}, "notes": ["HSE06's band edges were sought on its k-mesh, at points where the ground state's bands lie at or near their edges, and where its own levels pointed to a narrower gap. So a place that symmetry doesn't fix is usually taken from those bands, and is only rough.", "Coordinates of k are in the reciprocal axes of the conventional cell."], "structure": {"cell": {"a": 3.918, "b": 16.32, "c": 11.227, "beta": 97.4}, "sites": [["Ag", "8f", 0.1927, 0.2039, 0.3825], ["H", "8f", 0.2626, 0.4719, 0.5897], ["C", "4e", 0, 0.5452, 0.25], ["C", "8f", 0.1426, 0.4154, 0.1653], ["C", "8f", 0.1425, 0.4982, 0.1598], ["C", "8f", 0.18, 0.1424, 0.9112], ["O", "4e", 0, 0.3744, 0.25], ["O", "4e", 0, 0.6225, 0.25], ["O", "8f", 0.0453, 0.1116, 0.9959], ["O", "8f", 0.1707, 0.2163, 0.8783]], "relaxed_in": "r²SCAN+rVV10", "starting_structure": "a measured one from the Crystallography Open Database"}, "values": {"band_gap_eV": 3.07, "gap_type": "indirect", "valence_top_at": "Γ", "conduction_bottom_at": "near k = (0.21, 1, 0.41)", "least_direct_gap_eV": 3.22, "least_direct_gap_at": "near k = (0.08, 0, 0.1)", "band_gap_with_spin_orbit_eV": 3.05}, "ground_state": {"method": "r²SCAN+rVV10", "program": "dft", "energy_above_hull_meV_per_atom": 276, "band_gap_eV": 1.89, "magnetic_order": "none"}, "notes_on_the_results": {"notes": ["The gap with spin–orbit coupling is HSE06's, less the 0.02 eV that the coupling takes from the gap in r²SCAN on this structure.", "The remaining notes are on the crystal's structure and ground state.", "Its volume ends 6% smaller and its cell's c ends 6% shorter than in the measured structure from which it began."]}, "run_times": {"this_property": ["HSE06 single point with band energies (34 atoms, 24 k-points, bands at 6 k-points): 78 s on 16 vCPUs (AMD EPYC).", "r²SCAN single point (34 atoms, 24 k-points): 12 s on 4 vCPUs (AMD EPYC).", "r²SCAN single point (34 atoms, 120 k-points): 15 s on 16 vCPUs (AMD EPYC).", "r²SCAN single point with band energies, 3 runs (34 atoms, 24 k-points): from 9 s (bands at 30 k-points) to 18 s (bands at 84 k-points) on 16 vCPUs (AMD EPYC), summing to 39 s.", "r²SCAN+SOC single point with band energies (34 atoms, 24 k-points, with a search for the band edges over many further k-points): 29 s on 16 vCPUs (AMD EPYC).", "Together these used 44 vCPU-minutes.", "Of these, the runs added for a study of the band edges with spin–orbit coupling (methods run: r²SCAN, r²SCAN+SOC) used 23 vCPU-minutes.", "A calculation may also rest on runs that weren't added for it."]}}